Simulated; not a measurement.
{"material": "amorphous Si₆₃Al₃₇ oxynitride with 37% N", "nominal_atomic_percent": {"Al": 14.62, "N": 22.38, "O": 38.12, "Si": 24.88}, "how_its_cells_were_made": "The learned potential PET-MAD-S 1.6 cooled 6 melts of about 101 atoms (starting temperature 3900 to 4200 K) at 85 to 92 K/ps, with its pressure corrected to DFT's, to 45% of their starting temperature, and then to 300 K in a few ps. VASP, in r²SCAN+rVV10 without spin, then relaxed each glass's atoms and volume at 0 K. Springs kept the hot anions from pairing. So fast a quench leaves more disorder than a real glass has, and the composition may really crystallise or unmix.", "cell": "Number 6 of 6. One cell's values scatter about the glass's.", "atoms_in_the_cell": {"Al": 15, "N": 23, "O": 38, "Si": 25}, "structure": {"method": "A learned potential's quench, last relaxed in r²SCAN+rVV10 by our DFT code.", "cubic_cell_side_angstrom": 10.49, "positions_angstrom": {"Al": [[1.76, 2.14, 4.5], [1.11, 10.15, 4.12], [5.38, 0.7, 0.03], [3.26, 10.34, 8.34], [0.55, 1.04, 7.17], [7.91, 6.65, 4.38], [9.6, 4.19, 0.79], [0.71, 6.42, 2.22], [2.62, 3.79, 1.05], [9.63, 6.84, 7.1], [8.15, 2.65, 7.37], [4.81, 3.22, 5.3], [2.21, 4.73, 4.15], [3.03, 2.88, 8.21], [0.97, 1.23, 10.09]], "N": [[4.71, 9.72, 4.29], [4.99, 10.45, 8.9], [7.39, 0.16, 3.79], [4.42, 6.86, 2.96], [7.67, 9.33, 8.92], [7.62, 1.14, 8.12], [5.97, 1.81, 5.01], [6.48, 9.76, 6.43], [0.61, 3.71, 4.8], [1.9, 7.71, 1.45], [8.88, 6.83, 8.81], [4.48, 3.19, 7.21], [2.13, 8.76, 4.64], [6.72, 7.1, 0.04], [1.98, 1.32, 8.51], [2.26, 5.22, 2.2], [0.83, 7.55, 6.78], [2.03, 0.95, 3.18], [5.49, 4.8, 1.37], [9.92, 2.52, 7.11], [1.03, 6.3, 9.27], [6.4, 7.61, 4.66], [2.62, 6.04, 5.29]], "O": [[2.76, 4.06, 9.73], [10.0, 9.61, 3.78], [3.82, 2.8, 1.98], [9.87, 6.06, 0.91], [5.52, 4.48, 4.09], [3.13, 3.25, 4.65], [7.12, 6.39, 2.61], [10.43, 8.44, 10.35], [8.39, 2.99, 0.54], [2.26, 8.72, 9.1], [9.87, 5.18, 6.78], [8.71, 5.17, 4.32], [5.16, 5.52, 6.5], [0.22, 3.86, 9.97], [3.99, 6.58, 0.26], [7.12, 4.01, 7.3], [1.55, 10.34, 0.52], [3.29, 10.31, 6.62], [1.58, 4.03, 7.59], [10.17, 4.07, 2.41], [1.05, 0.89, 5.52], [5.32, 2.48, 10.44], [4.05, 0.37, 1.15], [6.49, 2.46, 2.4], [9.17, 0.78, 1.97], [3.17, 6.48, 7.91], [5.53, 5.07, 9.12], [0.46, 6.71, 3.94], [7.07, 0.55, 0.49], [10.13, 10.2, 7.81], [8.44, 8.59, 2.02], [9.6, 0.91, 9.98], [4.22, 7.96, 6.19], [1.81, 2.22, 0.85], [8.4, 7.48, 5.97], [6.48, 7.39, 7.71], [8.57, 2.64, 4.08], [5.92, 8.74, 2.11]], "Si": [[6.79, 8.09, 6.25], [3.53, 9.25, 5.44], [10.07, 6.91, 9.96], [3.23, 6.69, 1.71], [7.1, 7.78, 1.58], [0.2, 3.87, 6.53], [6.09, 0.08, 4.96], [7.43, 7.66, 9.02], [5.59, 5.56, 2.93], [5.26, 8.29, 3.55], [8.83, 0.06, 8.67], [6.46, 10.35, 8.07], [1.5, 8.78, 0.21], [3.82, 6.41, 6.4], [8.72, 10.01, 2.92], [5.4, 3.1, 1.41], [5.59, 4.39, 7.64], [5.45, 5.87, 10.49], [7.15, 1.89, 3.77], [1.83, 7.34, 8.14], [1.33, 4.66, 9.12], [9.58, 3.9, 3.9], [2.87, 1.23, 1.8], [8.41, 1.38, 0.66], [1.45, 7.3, 5.15]]}}, "density": {"method": "The volume that VASP's r²SCAN+rVV10 gave after the learned potential's quench.", "known_error": "It was 4% from the measured density (root mean square) in 45 oxide glasses and dense films.", "g_per_cm3": 2.93}, "thermal_conductivity": {"method": "Calculated by the harmonic theory of Allen and Feldman, in r²SCAN+rVV10 without spin, by our plane-wave PAW DFT code. That relaxed the cell's atoms again at its volume, to 0.003 eV/Å, and found its force constants by perturbation theory, at 500 eV and Γ. They were interpolated to 4×4×4 wavevectors, with the long-ranged forces of the Born charges. A mode's diffusivity sums its couplings to the others by the heat flux, and we gave that sum's delta function a Gaussian's standard deviation of 1.6 meV, which is four spacings of the lower half of the modes. The modes have Bose–Einstein statistics, and the structure is frozen at every temperature. Anharmonicity, the long free paths of sound waves, any electrons' heat and a film's interfaces are left out.", "known_error": "It usually reads low, and it failed its check on films. For about 55 bulk oxide glasses at room temperature, it gave a median 0.8 of the measured value, and 0.65 to 1.1 for eight in ten. About a quarter of those were measured as diffusivities, which we multiplied by our own heat capacities. For 19 oxide and nitride films the median was 0.8 too, but that range was 0.5 to 1.6, and it predicted the changes between one laboratory's films no better than assuming none. In–Zn and In–Ga–Zn oxides read 0.45 to 0.75, and no oxide of Hf or Zr could be checked. Other temperatures are nearly unchecked, and the cold values can be much lower still, as Si₃N₄'s was at 100 K.", "at_300_k_w_per_m_k": 1.2, "along_x_y_and_z_at_300_k_w_per_m_k": [1.13, 1.16, 1.31], "by_temperature_w_per_m_k": {"100 K": 0.48, "150 K": 0.744, "200 K": 0.943, "250 K": 1.09, "300 K": 1.2, "400 K": 1.35, "500 K": 1.44, "600 K": 1.5}}, "dielectric_response": {"method": "Perturbation theory in r²SCAN+rVV10 by our DFT code, on a shifted 2×2×2 mesh, with the ions' part from the harmonic modes at Γ. One soft mode can dominate that part in a cell.", "known_error": "These weren't themselves checked against measurements. In 356 oxide cells both constants were a median 2% above those of a method in VASP, whose static constant erred by about 25% against measured oxides. That one was 1.6 to 1.8 times too high for five of nine films with much La or Zr, and only 0.4 to 0.6 of the four highest measured constants, those of Nb₂O₅, SrTa₂O₆, LaLuO₃ and a bismuth borate.", "electronic_dielectric_constant": 3.14, "static_dielectric_constant": 7.58, "mean_born_charges_e": {"Al": 2.76, "N": -2.19, "O": -1.87, "Si": 3.2}}, "run_times": ["r²SCAN+rVV10 relaxation, perturbation theory with a field and Allen–Feldman sums in our DFT code (101 atoms): 333 s on 16 vCPUs (AMD EPYC)."]}